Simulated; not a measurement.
{"formula": "Ba2TeSe", "space_group": "P4/mmm", "property": "relaxed structure and formation energy", "method": {"name": "r²SCAN+rVV10", "program": "dft"}, "notes": ["A learned potential took the relaxation's first steps, and DFT finished it. No distortion of lower symmetry was looked for, except any that an order of spins or orbitals brings, so the crystal may be unstable against one.", "The values with spin–orbit coupling rest on a further run, with no atom moved. All the others leave it out.", "The hull is built from a list of measured and predicted phases of these elements, in the same method. Most of those were relaxed by a learned potential and then loosely by DFT, which in a few left the potential's cell as it was.", "A label such as Ba1 counts that element's sites, in the structure's order.", "The formation energy is relative to bcc Ba, trigonal Te and trigonal Se.", "The gap in r²SCAN+rVV10 is typically 20 to 30% too narrow, by our tests.", "With spin–orbit coupling a gap in r²SCAN+rVV10 is usually too narrow, so it needn't be nearer the real one than the gap without."], "caution": "Some of these results are doubtful; see the notes after them.", "values": {"formation_energy_eV_per_atom": -2.216, "energy_above_hull_meV_per_atom": 38, "cohesive_energy_eV_per_atom": 4.63, "band_gap_eV": 2.04, "gap_is_direct": true, "least_direct_gap_eV": 2.04, "density_g_per_cm3": 5.02, "volume_Å3_per_atom": 39.79, "magnetic_order": "none", "formation_energy_with_spin_orbit_eV_per_atom": -2.213, "band_gap_with_spin_orbit_eV": 1.8, "least_direct_gap_with_spin_orbit_eV": 1.8, "dimensions_of_bonding": 3, "is_polar": false, "nearest_neighbours_Å": {"Ba–Se": 3.41, "Ba–Te": 3.41}, "neighbours": {"Ba1": "4 Se at 3.41 Å and 2 Te at 3.41 Å [BaSe₄Te₂ octahedron]", "Ba2": "4 Te at 3.41 Å and 2 Se at 3.41 Å [BaTe₄Se₂ octahedron]", "Te": "6 Ba at 3.41 Å", "Se": "6 Ba at 3.41 Å"}, "lowest_mixture_of_other_formulas": [{"formula": "BaSe", "space_group": "Fm-3m", "share_of_atoms": 0.5, "formation_energy_eV_per_atom": -2.395, "structure_is_from": "the Materials Project"}, {"formula": "BaTe", "space_group": "Fm-3m", "share_of_atoms": 0.5, "formation_energy_eV_per_atom": -2.114, "structure_is_from": "the Materials Project"}], "energy_above_that_mixture_meV_per_atom": 38}, "structure": {"cell": {"a": 4.828, "c": 6.83}, "sites": [["Ba", "1a", 0, 0, 0], ["Ba", "1d", 0.5, 0.5, 0.5], ["Te", "1b", 0, 0, 0.5], ["Se", "1c", 0.5, 0.5, 0]], "relaxed_in": "r²SCAN+rVV10", "before_relaxation": {"source": "a calculated one from the Alexandria database", "space_group": "P4/mmm", "cell": {"a": 4.879, "c": 6.904}, "sites": [["Ba", "1a", 0, 0, 0], ["Ba", "1d", 0.5, 0.5, 0.5], ["Te", "1b", 0, 0, 0.5], ["Se", "1c", 0.5, 0.5, 0]]}}, "notes_on_the_results": {"notes": ["Through its 2 Te and 4 Se, Ba1 shares edges with 12 Ba, and corners with 6 Ba (Ba–Se/Te–Ba 180°). Through its 4 Te and 2 Se, Ba2 shares edges with 12 Ba, and corners with 6 Ba (Ba–Te/Se–Ba 180°).", "Another structure of this formula, one from Alexandria in space group R-3m, lies 26 meV per atom below the crystal. That structure has a formation energy of −2.242 eV per atom and 39.5 Å³ per atom, and is listed with 4 atoms in its primitive cell. On its own mesh of k-points, that structure's gap is 2.0 eV in r²SCAN+rVV10.", "No moments survive from a start with parallel spins.", "The band gap is direct, at Γ."], "on_the_method": {"known_error": "On compounds with a large volume per atom in our tests, it missed measured formation enthalpies by 0.06 eV per atom and volumes by 1.7% on average. Its competing phases and elements may have used any of our builds. Put on one zero, their energies agreed within 0.13 meV per atom in nine of ten, but about one magnetic run in fifty ended in another state."}}, "run_times": {"relaxation_and_ground_state": ["The learned potential PET-MAD, first guess at the structure, which DFT may not use (4 atoms): 10 s on 4 vCPUs (AMD EPYC).", "r²SCAN+rVV10 single point, 2 runs (4 atoms): 4 s (36 k-points) and 7 s (64 k-points, spin-polarised) on 4 vCPUs (AMD EPYC).", "r²SCAN+rVV10 relaxation, 2 runs (4 atoms): 8 s (64 k-points, 4 steps) and 10 s (256 k-points, 3 steps) on 4 vCPUs (AMD EPYC).", "r²SCAN+rVV10 single point with band energies, 2 runs (4 atoms, 64 k-points): 6 s (bands at 6 k-points) and 8 s (bands at 61 k-points) on 4 vCPUs (AMD EPYC).", "r²SCAN+rVV10+SOC single point with band energies (4 atoms, 36 k-points, bands at 10 k-points): 7 s on 4 vCPUs (AMD EPYC).", "r²SCAN+rVV10+SOC single point with band energies (4 atoms, 36 k-points, with a search for the band edges over many further k-points): 5 s on 16 vCPUs (AMD EPYC).", "Together these used 5.3 vCPU-minutes."]}}